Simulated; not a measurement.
{"material": "amorphous Hf₈₆Zr₁₄ oxide", "family": "amorphous high-κ oxides", "design": {"base": "Hf", "second": "Zr", "second_percent": 14, "third": null, "third_percent": 0, "fourth": null, "fourth_percent": 0, "nitrogen": 0}, "nominal_atomic_percent": {"Hf": 28.67, "O": 66.67, "Zr": 4.67}, "method": "The learned potential PET-MAD-S 1.6 cooled 6 melts of about 100 atoms (starting temperature 4200 to 4500 K) at 93 to 290 K/ps, with its pressure corrected to DFT's, to 45% of their starting temperature, and then to 300 K in a few ps. r²SCAN+rVV10 then relaxed each glass's atoms and volume at 0 K. Springs kept the hot anions from pairing. So fast a quench leaves more disorder than a real glass has, and the composition may really crystallise or unmix. VASP then calculated the cells in r²SCAN+rVV10 at one k-point, without spin. A cell counts as relaxed if no force is over 0.15 eV/Å. A learned potential proposes how the ions follow a strain or a field, and directions in which it slides are pinned. That can leave one cell's modulus a fifth too high. The moduli are Voigt's averages, an upper bound. Neighbours are counted within 1.32 times the cation's usual distance to its three nearest anions, and their means are over the cations. The mean bond length averages each kind of bond's median. The formation energy is from the elements' crystals and molecules, whose runs had their own cutoff and k-meshes, with no correction. The electrons' responses are plain r²SCAN's. The spectrum is of independent electrons on a finer mesh, with the empty bands raised by HSE06's shift. Tauc's line is fitted where α is 30,000 to 200,000 per cm, and no gap is given where it ends well below the cells' lowest transitions. The index is at 633 nm, from ε∞ in a finite field, with that spectrum's dispersion.", "check_against_measurements": {"summary": "Against measurements on dense films and bulk glasses of oxides and oxynitrides, this method's mean error, and its root-mean-square error in a change, were: density 1% low and 5% (45 cases); Young's modulus 18% low and 21% (29 cases); index 1% high and 3% (34 cases); dielectric constant κ 3% low and 37% (76 cases); Tauc gap 13% low and 23% (31 cases, and 1 with no value). Over amorphous materials of all sorts, they were 1% high and 2% for 50 bond lengths, and 1% high and 13% for 53 coordination numbers. No formation energy or thermal conductivity was compared.", "properties": {"density": {"bar": "met", "least_change_taken_as_resolved": "12%"}, "Young's modulus": {"bar": "missed, with an error in a change of 21% (23% among films), against a bar of 11% and 64% for predicting no change", "least_change_taken_as_resolved": "26%"}, "refractive index": {"bar": "missed, with an error in a change of 4.1% among films, against a bar of 3.5% and 19% for predicting no change", "least_change_taken_as_resolved": "7%"}, "dielectric constant κ": {"bar": "missed, with an error in a change of 37% (45% among films), against a bar of 15% and 90% for predicting no change", "least_change_taken_as_resolved": "57%"}, "Tauc gap": {"bar": "missed, with an error in a change of 23%, against a bar of 9% and 39% for predicting no change", "least_change_taken_as_resolved": "26%"}, "mean bond length": {"bar": "missed, with an error in a change of 2.7% among films, against a bar of 2% and 22% for predicting no change", "least_change_taken_as_resolved": "4%"}, "mean coordination number": {"bar": "missed, with an error in a change of 13% (15% among films), against a bar of 10% and 69% for predicting no change", "least_change_taken_as_resolved": "17%"}}}, "density_g_per_cm3": {"mean": 9.001, "standard_error": 0.09, "cells": 6}, "youngs_modulus_gpa": {"mean": 151.532, "standard_error": 5.506, "cells": 6}, "refractive_index": {"mean": 2.116, "standard_error": 0.01, "cells": 4}, "static_dielectric_constant": {"mean": 19.795, "standard_error": 1.011, "cells": 4}, "tauc_gap_ev": {"mean": 5.323, "standard_error": 0.033, "cells": 4}, "mean_coordination": {"mean": 6.505, "standard_error": 0.087, "cells": 6}, "mean_bond_length_angstrom": {"mean": 2.11, "standard_error": 0.005, "cells": 6}, "formation_energy_ev_per_atom": {"mean": -3.725, "standard_error": 0.006, "cells": 6}, "reuss_lower_bound_on_youngs_modulus_gpa": 131.152, "neighbours": {"Hf": {"O": {"number": 6.483, "median_distance_angstrom": 2.106}}, "O": {"Hf": {"number": 2.788, "median_distance_angstrom": 2.106}, "Zr": {"number": 0.465, "median_distance_angstrom": 2.135}}, "Zr": {"O": {"number": 6.643, "median_distance_angstrom": 2.135}}}, "spectrum": {"note": "Near and below the gap it includes the defect states that so fast a quench leaves.", "photon_energy_ev": [4.3, 4.8, 5.3, 5.8, 6.3, 6.8, 7.3, 7.8, 8.3], "epsilon_2": [0.0, 0.0, 0.026, 0.324, 1.176, 2.578, 4.151, 5.16, 5.541]}, "notes_on_the_results": {"remarks": ["1 of the 6 melts showed Bragg peaks at first, and ended amorphous only when cooled again, faster.", "HSE06's highest filled and lowest empty levels at Γ, which may be a defect's, lie 5.14, 5.40, 5.07, 5.15 eV apart in the cells. It puts the six levels on each side of the gap 1.12 eV further apart, on average, than r²SCAN does.", "Tauc's line is fitted to the cells' mean r²SCAN spectrum of independent electrons, raised by that much, where α is 30,000 to 200,000 cm⁻¹. α first reaches 10,000 cm⁻¹ at 5.55 eV and 100,000 cm⁻¹ at 6.15 eV.", "The cells' own indices are 2.108, 2.122, 2.094, 2.140, and those cells' mean density is 8.975 g/cm³."]}, "run_times": ["melt and quench on the learned potential PET-MAD-S 1.6 (with VASP's single points, to correct its pressure), 6 runs (99 to 102 atoms): 6,508 to 8,771 s each on 4 vCPUs (AMD EPYC).", "r²SCAN+rVV10 relaxation in VASP, 6 runs (99 to 102 atoms): 244 to 1,533 s each on 16 vCPUs (AMD EPYC, Intel Xeon).", "r²SCAN response to a field in VASP, 4 runs (99 to 102 atoms): 1,252 to 1,990 s each on 16 vCPUs (AMD EPYC, Intel Xeon).", "r²SCAN+rVV10 force constants in VASP, 4 runs (99 to 102 atoms): 608 to 1,003 s each on 16 vCPUs (AMD EPYC, Intel Xeon).", "r²SCAN+rVV10 elastic constants in VASP, 6 runs (99 to 102 atoms): 886 to 2,136 s each on 16 vCPUs (AMD EPYC, Intel Xeon).", "HSE06 levels in VASP, 4 runs (99 to 102 atoms): 185 to 416 s each on 16 vCPUs (AMD EPYC, Intel Xeon).", "r²SCAN optical spectrum in VASP, 4 runs (99 to 102 atoms): 508 to 844 s each on 16 vCPUs (AMD EPYC, Intel Xeon)."]}